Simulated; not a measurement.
{"property": "core-level binding energies and their shifts (XPS)", "surface": "AlN(0001), with three F for every four top Al atoms", "species": "EtSH (ethanethiol), adsorbed whole. Its S is bonded to 1 Al of the surface. It donates 1 hydrogen bond. Within the slab 5 Al–F bonds opened and 1 Al–F bond formed.", "structure_from": "r²SCAN+rVV10 in our DFT code relaxed it, after a search with a learned potential. It's the lowest structure found in which the adsorbate stays whole, and its reactions, which may lead lower, weren't searched for. In that functional it lies at -2.14 eV from the clean slab and the free adsorbate.", "series": ["Core levels after adsorption of EtSH on F-ended (0001) faces of semiconductors, changing the compound", "Core levels after adsorption of EtSH on AlN(0001), changing how the surface is ended"], "slab": "The slab was cut from the bulk crystal, with 4 bilayers, and H on three in four of the back's N atoms, which fills its bands. The lowest 2 bilayers and those H are held. The top's arrangement is the lowest in DFT of several that annealing with the learned potential PET-MAD-S proposed. Here its cell has 48 N, 48 Al, 15 H, 9 F, 2 C and S in all, on 1.00 nm², which makes 1.00 of the added species per nm². The slab is undoped, so the field of the crystal's spontaneous polarisation isn't screened by carriers. Its lowest empty level lies at its back, which narrows its gap and can take an adsorbate's electron. In the pattern that was calculated for this cell, two F in three lean into uneven bridges.", "definition": "A binding energy is the energy that takes one electron out of that atom's core shell, with the other electrons relaxed and the nuclei held, as in the main line of an X-ray photoelectron spectrum (XPS). It counts from the clean face's vacuum level, with the substrate's own lines held where they are on the clean face, as spectra are aligned in practice. A measured spectrum counts from the sample's Fermi level, and so lies several eV lower, so it's the distances between the lines here, the substrate's included, that compare with one. A shift is this line less the other, so that a positive one is a higher binding energy. Its initial-state part is the change in the depth of the shell's Kohn–Sham level without a hole, and its final-state part is the rest, which is negative where the hole is better screened. Satellites, multiplets and vibrations are left out.", "method": "Plane-wave PAW DFT in VASP 6.6.1, in r²SCAN, HSE06 and PBEsol, all on that one structure, with a cutoff of 450 eV, real-space projectors, Gaussian smearing of 0.05 eV, the Γ point, and the Coulomb kernel cut off across the vacuum. The PAW files are N_GW, Al_GW, H, F, C and S_GW. Each energy is the difference of two self-consistent total energies, with and without the hole (ΔSCF). The hole is spherical and has no spin, and the rest of the core is frozen. The runs have no spin. The electron leaves the slab. Our own classical correction turns the thin slab, with a hole in every cell, into a thick solid with one hole. It treats the hole as a charge in a layered dielectric (after Komsa and Pasquarello, Phys. Rev. Lett. 110, 095505, 2013), whose permittivity is the slab's own answer to a field in r²SCAN. With a hole the bands' fillings are held, with few or no empty bands, so VASP's warnings of too few bands and of their order are expected. The energy is minimised until a step gains under 3 meV, or for at most 16 steps (twice, if those still gain over 30), in PBEsol from the ground state's orbitals, and then in each other functional from the last one's. That aims at the state which grows out of the ground state, though where the hole pulls an empty level down, electrons can drift into it. Charges are Bader's, from critic2, and count the hole's own. They're only a rough guide to a shift, since a hole makes its atom's basin swell, and the border between two atoms of one element moves easily. So a species' gain of Bader electrons overstates what the hole draws from the slab, most of all where its atom is bonded to the surface. A bond here is a distance within about 0.4 Å of the sum of two covalent radii.", "scale": "The calculation gives only differences, so each functional is made to match one measured line of each element, which no shift depends on: S 2p3/2 at 170.2 eV in H2S gas (as given by Jolly, 1980); C 1s at 290.84 eV in CH4 gas (as given by Wang and Chong, 2025); Al 2p3/2 at 72.7 eV from the Fermi level in aluminium (as given by Preobrajenski et al., 2021), with HSE06 made to match r²SCAN on AlCl3 gas instead; F 1s at 694.31 eV in HF gas (as given by Beach, 1985); N 1s at 405.52 eV in NH3 gas (as given by Jana and Herbert, 2023). ", "known_errors": "Our lab check was on OH, water and small molecules on oxides, half of them on TiO₂. r²SCAN missed 14 measured shifts between two lines of one element in one sample by 0.30 eV on average, or 11% of their mean size (HSE06 by 0.31 eV and PBEsol by 0.29 eV), and by 1.1 at most, and had the right sign in 14 of the 14 of 0.2 eV or more. It missed 4 distances between lines of unlike elements by 0.34 eV on average, or 0.16% (HSE06 by 0.26 eV and PBEsol by 0.53 eV), and by 0.5 at most. That met our own marks. It had no case like this one, with such a species on this sort of substrate, so these values' errors may be larger. The scale of Al is set in a metallic crystal, and carries over to other materials less well. On such scales r²SCAN's binding energies of gases were off from measurements by -0.1 to +0.1 eV for Sn, -1.2 to -0.3 eV for Ti, -1.1 to -0.3 eV for Cr, +0.3 to +0.4 eV for Fe and +0.2 to +0.9 eV for Co (at most 0.3%), and no other element was tested. A distance between such a line and another element's has that error too, and shifts between like compounds should be surer. On the molecules by which we chose the PAW files, r²SCAN's shifts differed on average from those of all-electron PySCF, whose whole core relaxes, by 0.29 eV for S (6%; 6 molecules; 0.05 eV in the final-state part alone), 0.05 eV for C (1%; 10 molecules; 0.03 eV in the final-state part alone), 0.15 eV for Al (6%; 6 molecules; 0.09 eV in the final-state part alone), 0.03 eV for F (3%; 8 molecules; 0.01 eV in the final-state part alone) and 0.04 eV for N (1%; 8 molecules; 0.02 eV in the final-state part alone). In tests on a few insulators and semiconductors, a line moved by 0.03 eV on average and 0.16 at most with the holes twice as far apart, at the same coverage (21 holes, in PBEsol); by 0.03 eV on average and 0.10 at most with a thicker slab (9 holes, in PBEsol); by 0.01 eV on average and 0.08 at most with a finer k-mesh (15 holes, in PBEsol); by 0.03 eV on average and 0.13 at most with a cutoff of 600 eV and exact projectors (9 holes, in r²SCAN). Between our thin slabs of one compound, the distance of the substrate's own lines from each other varies by up to about 0.4 eV (0.7 in SrTiO₃). No shift of a surface species from a free molecule was checked against measurements, and such a one also has the error of the face's vacuum level. The lines are for this coverage, and include the field of the species in the other cells. In three PBEsol tests outside metals, a quarter of the coverage moved a line by 0.14 to 0.37 eV, or 14 to 27% of the species' change to the vacuum level. A line also depends on its structure: bonds 0.02 Å shorter moved one molecule's Hf 4f by 0.22 eV.", "substrate": {"about": "Its own lines are of a hole on one atom near the clean slab's middle, which is only 5 Å under its outermost atoms, moved by their initial-state shifts to the mean of that element's atoms there.", "doubt": "This polar slab has a field of its own, which tilted the inner levels by about 0.38 eV a bilayer in a PBEsol test of one ending. That lowers the top's lines against the substrate's own by roughly 0.55 eV, which isn't taken out, and can be most of a shift.", "binding_energy_eV": {"Al 2p3/2": {"r²SCAN": 80.04, "HSE06": 80.06, "PBEsol": 79.88}, "N 1s": {"r²SCAN": 403.33, "HSE06": 403.48, "PBEsol": 403.47}}, "standard_deviation_of_those_atoms'_levels_in_r²SCAN_eV": {"Al": 0.25, "N": 0.09}, "electronic_permittivity_in_the_slab's_middle_in_r²SCAN": 4.3, "change_of_the_vacuum_level_from_the_clean_face's_in_r²SCAN_eV": -0.01}, "lines": [{"line": "S 2p3/2", "atom": "S1", "which_is": "S in EtSH, bonded to H and C, and to Al of the surface", "atoms_like_it_with_itself": 1, "bond_lengths_ang": {"H": [1.36], "C": [1.84], "surface Al": [2.39]}, "hydrogen_bonds": ["donated to F, 1.86 Å from the H"], "height_over_the_clean_face's_outermost_heavy_atom_ang": 0.6, "binding_energy_eV": {"r²SCAN": 169.9, "HSE06": 169.99, "PBEsol": 169.89}, "shifts": [{"from": "free EtSH's S bonded to H and C", "eV": {"r²SCAN": 0.73, "HSE06": 0.79, "PBEsol": 0.67}, "initial-state_part_in_r²SCAN_eV": 2.29, "final-state_part_in_r²SCAN_eV": -1.56}], "in_r²SCAN": {"bader_charge_without_and_with_the_hole_e": [-0.22, -0.18], "species'_gain_of_bader_electrons_with_the_hole": 0.21, "correction_for_the_hole's_images_already_included_eV": 3.39}}, {"line": "C 1s", "atom": "C2", "which_is": "C in EtSH, bonded to 2 H, C and S", "atoms_like_it_with_itself": 1, "bond_lengths_ang": {"H": [1.09, 1.09], "C": [1.52], "S": [1.84]}, "height_over_the_clean_face's_outermost_heavy_atom_ang": 1.4, "binding_energy_eV": {"r²SCAN": 291.84, "HSE06": 291.92, "PBEsol": 291.83}, "shifts": [{"from": "free EtSH's C bonded to 2 H, C and S", "eV": {"r²SCAN": 0.31, "HSE06": 0.37, "PBEsol": 0.25}, "initial-state_part_in_r²SCAN_eV": 1.63, "final-state_part_in_r²SCAN_eV": -1.32}], "in_r²SCAN": {"bader_charge_without_and_with_the_hole_e": [-0.04, -1.05], "species'_gain_of_bader_electrons_with_the_hole": 0.18, "correction_for_the_hole's_images_already_included_eV": 3.52}}, {"line": "C 1s", "atom": "C3", "which_is": "C in EtSH, bonded to 3 H and C", "atoms_like_it_with_itself": 1, "bond_lengths_ang": {"H": [1.09, 1.1, 1.11], "C": [1.52]}, "height_over_the_clean_face's_outermost_heavy_atom_ang": 0.6, "binding_energy_eV": {"r²SCAN": 291.43, "HSE06": 291.5, "PBEsol": 291.37}, "shifts": [{"from": "free EtSH's C bonded to 3 H and C", "eV": {"r²SCAN": 0.53, "HSE06": 0.59, "PBEsol": 0.45}, "initial-state_part_in_r²SCAN_eV": 2.13, "final-state_part_in_r²SCAN_eV": -1.6}], "in_r²SCAN": {"bader_charge_without_and_with_the_hole_e": [-0.23, -1.2], "species'_gain_of_bader_electrons_with_the_hole": 0.17, "correction_for_the_hole's_images_already_included_eV": 3.37}}, {"line": "Al 2p3/2", "atom": "Al4", "which_is": "surface Al bonded to 3 N, and to S of the species", "atoms_like_it_with_itself": 1, "bond_lengths_ang": {"N": [1.87, 1.87, 1.89], "species S": [2.39]}, "height_over_the_clean_face's_outermost_heavy_atom_ang": -1.8, "binding_energy_eV": {"r²SCAN": 80.07, "HSE06": 80.1, "PBEsol": 79.91}, "shifts": [{"from": "the substrate's own line", "eV": {"r²SCAN": 0.03, "HSE06": 0.05, "PBEsol": 0.03}, "initial-state_part_in_r²SCAN_eV": 0.02, "final-state_part_in_r²SCAN_eV": 0.01}], "in_r²SCAN": {"bader_charge_without_and_with_the_hole_e": [2.37, 2.52], "correction_for_the_hole's_images_already_included_eV": 3.09}}, {"line": "F 1s", "atom": "F5", "which_is": "surface F bonded to Al", "atoms_like_it_with_itself": 5, "bond_lengths_ang": {"Al": [1.67]}, "hydrogen_bonds": ["accepted from S, 1.86 Å from the H"], "height_over_the_clean_face's_outermost_heavy_atom_ang": 0.0, "binding_energy_eV": {"r²SCAN": 690.49, "HSE06": 690.43, "PBEsol": 690.5}, "in_r²SCAN": {"bader_charge_without_and_with_the_hole_e": [-0.84, -0.02], "range_of_the_like_atoms'_initial-state_shifts_from_this_one_eV": [-0.32, 0.22], "correction_for_the_hole's_images_already_included_eV": 3.24}}, {"line": "Al 2p3/2", "atom": "Al6", "which_is": "surface Al bonded to F and 3 N", "atoms_like_it_with_itself": 1, "bond_lengths_ang": {"F": [1.66], "N": [1.89, 1.91, 1.91]}, "height_over_the_clean_face's_outermost_heavy_atom_ang": -1.7, "binding_energy_eV": {"r²SCAN": 79.63, "HSE06": 79.65, "PBEsol": 79.48}, "shifts": [{"from": "the substrate's own line", "eV": {"r²SCAN": -0.41, "HSE06": -0.4, "PBEsol": -0.4}, "initial-state_part_in_r²SCAN_eV": -0.81, "final-state_part_in_r²SCAN_eV": 0.4}], "in_r²SCAN": {"bader_charge_without_and_with_the_hole_e": [2.43, 2.78], "correction_for_the_hole's_images_already_included_eV": 3.05}}, {"line": "Al 2p3/2", "atom": "Al7", "which_is": "surface Al bonded to 3 N and F", "atoms_like_it_with_itself": 1, "bond_lengths_ang": {"N": [1.86, 1.87, 1.91], "F": [1.92]}, "height_over_the_clean_face's_outermost_heavy_atom_ang": -1.8, "binding_energy_eV": {"r²SCAN": 80.89, "HSE06": 80.94, "PBEsol": 80.68}, "shifts": [{"from": "the substrate's own line", "eV": {"r²SCAN": 0.85, "HSE06": 0.88, "PBEsol": 0.81}, "initial-state_part_in_r²SCAN_eV": 0.56, "final-state_part_in_r²SCAN_eV": 0.29}], "in_r²SCAN": {"bader_charge_without_and_with_the_hole_e": [2.42, 2.69], "correction_for_the_hole's_images_already_included_eV": 3.0}}, {"line": "Al 2p3/2", "atom": "Al8", "which_is": "surface Al bonded to 3 N", "atoms_like_it_with_itself": 1, "bond_lengths_ang": {"N": [1.85, 1.86, 1.86]}, "height_over_the_clean_face's_outermost_heavy_atom_ang": -1.8, "binding_energy_eV": {"r²SCAN": 80.78, "HSE06": 80.84, "PBEsol": 80.57}, "shifts": [{"from": "the substrate's own line", "eV": {"r²SCAN": 0.74, "HSE06": 0.78, "PBEsol": 0.69}, "initial-state_part_in_r²SCAN_eV": 0.63, "final-state_part_in_r²SCAN_eV": 0.11}], "in_r²SCAN": {"bader_charge_without_and_with_the_hole_e": [2.39, 2.59], "correction_for_the_hole's_images_already_included_eV": 3.05}}], "agreement_of_the_functionals": {"shifts_whose_sign_they_agree_on": 6, "shifts_whose_sign_they_disagree_on": 0, "other_shifts_within_0.1_eV_of_zero_in_one_or_more": 1, "their_mean_span": "0.08 eV, or 16% of the shifts' mean size"}, "clean_face's_top_atoms'_binding_energies_in_r²SCAN_eV": ["F bonded to Al, 0.0 Å deep: 690.78", "Al bonded to 3 N and 2 F, 1.7 Å deep: 81.33", "F bonded to 2 Al, 0.5 Å deep: 692.13", "Al bonded to F and 3 N, 1.7 Å deep: 80.08", "Al bonded to F and 3 N, 1.8 Å deep: 80.69"], "structure": {"about": "In Å, with z along the outward normal. The atoms with lines are numbered, and the rest of the species and the slab's nearest atoms follow.", "cell_ang": [[10.752, 0.0, 0.0], [-5.376, 9.311, 0.0], [0.0, 0.0, 23.0]], "atoms": ["S1 0.00 0.00 0.00", "C2 -1.37 -0.94 0.81", "C3 -2.42 -1.64 -0.04", "Al4 0.02 -0.14 -2.38", "F5 2.57 -1.53 -0.66", "Al6 2.72 1.40 -2.33", "Al7 -2.52 4.60 -2.41", "Al8 -2.69 -1.68 -2.45", "H -3.17 -2.09 0.60", "H -2.99 -0.87 -0.59", "H -1.97 -2.49 -0.57", "H -1.86 -0.18 1.42", "H -0.87 -1.66 1.45", "H 0.99 -0.92 0.10", "F 2.57 1.37 -0.67", "Al 2.70 -1.68 -2.32", "N -3.55 -0.12 -2.96", "N -0.81 4.44 -3.14", "N -3.65 -3.23 -2.87", "N -0.89 -1.71 -2.94", "N -0.86 1.39 -2.98", "N -3.55 6.07 -2.96", "N 1.80 -0.14 -2.97", "N 1.84 2.96 -2.97", "N 4.53 1.40 -2.92", "N -3.50 3.03 -2.89", "F -1.48 5.60 -1.15", "F -5.29 6.13 -0.67", "F -2.56 1.28 -0.68", "F -5.17 -0.52 -0.71", "F 2.64 4.66 -0.65", "Al -0.14 6.01 -2.41", "Al -5.33 6.03 -2.34", "Al -2.64 1.44 -2.34", "N -2.67 -1.70 -5.44", "Al -3.59 -3.25 -4.82", "Al -3.56 -0.13 -4.84", "Al 2.70 4.50 -2.30"]}, "run_times": ["the ground state of a slab in VASP, in PBEsol and then r²SCAN and then HSE06, with its answer to a field (123 atoms): 895 s on 16 vCPUs (Intel Xeon).", "a core hole of a slab in VASP, in PBEsol and then r²SCAN and then HSE06, 8 runs (123 atoms): 261 to 536 s each on 16 vCPUs (AMD EPYC, Intel Xeon)."]}